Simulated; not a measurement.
{"material": "amorphous SiO₂/largely crystalline HfO₂ with an oxide layer of 50% Ce and 50% Zr", "family": "dipole layers between amorphous silica and largely crystalline hafnia", "design": {"dopant": "Ce", "codopant": "Zr", "share": 50}, "added_cations_1e14_per_cm2": {"Ce": 3.63, "Zr": 3.63}, "method": "Learned potentials made this structure. NEP89 quenched the two films, and PET-MAD relaxed them, and then, with every mass set to 25 u, melted the middle of the stack at 5000 K, held it at 3200 K for 4.5 ps, cooled it to 1400 K in 9 ps and then to 100 K, and relaxed it. r²SCAN at 500 eV (PAW, Γ point, dipole correction) then relaxed it for up to 12 steps, towards 0.12 eV/Å. Atoms tagged 0 stayed where the potentials put them, and those tagged 2 moved as one body. The undoped stacks' and crystalline oxides' values were calculated beforehand in the DFT code, with the same PAW files. A threshold shift is the vacuum step of a blank, which is the same stack with a layer of HfO₂, less this stack's.", "check_against_measurements": "This method missed its check: for six elements, differences between mean shifts were 0.32 V off, where 0.25 was allowed and predicting no change gives 0.44. That supports a large change's direction, and not its size. The other quantities are unchecked. No measured shift was compared for Ce. No measured shift was compared for Zr.", "limits": "There is no silicon channel, gate metal or fixed charge, and the layer was put at the interface by hand. The potentials have no explicit long-range electrostatics. PET-MAD's energies favour large dipoles more than r²SCAN's do, so it probably exaggerates differences between layers. The slab's free faces can set its gap. The melt's height is fixed by an assumed volume for each oxide, which the added thickness mostly repeats.", "note": "This is one small glass. Its step scatters from glass to glass by 0.6 to 1.2 V, depending on the layer, so only the mean of many is a prediction. A state's shares are as the DFT code divides it among the atoms, and another division would give other shares.", "zero_of_the_shifts": "The blank only adds HfO₂ to HfO₂, which should shift nothing, yet its vacuum step lies 0.26 ± 0.05 V from that of the stack with no layer, for an unknown cause. So the zero of these shifts is unsure by about that much, and those from the blank were mostly more negative than the measured ones.", "threshold_shift_of_all_cells_V": {"mean": -0.404, "standard_error": 0.06, "cells": 124, "mean_from_the_stack_with_no_layer": -0.144}, "r2SCAN": {"vacuum_step_hafnia_less_silica_eV": -0.762, "slab_gap_eV": 1.91, "highest_filled_state_shares": {"O": 0.95, "Si": 0.0, "Hf": 0.04, "Ce": 0.0, "Zr": 0.0}, "lowest_empty_state_shares": {"O": 0.04, "Si": 0.0, "Hf": 0.0, "Ce": 0.95, "Zr": 0.0}, "threshold_shift_V": -0.864, "largest_force_left_eV_per_angstrom": 0.631, "dopants": {"Ce": {"effective_coordination_number": 4.21, "oxygen_bond_angstrom": 2.173, "share_of_its_oxygens_on_Si": 0.17, "share_of_its_oxygens_on_Hf": 0.67}, "Zr": {"effective_coordination_number": 5.53, "oxygen_bond_angstrom": 2.098, "share_of_its_oxygens_on_Si": 0.25, "share_of_its_oxygens_on_Hf": 0.6}}, "Si_O_Si_bridges": 44, "oxygens_on_one_Si": 8, "O_O_bonds": 0}, "structure_from_the_learned_potentials": {"cell_angstrom": [10.5, 10.5, 30.0], "elements": "O O O Si O Si Si Si O O O O O O Si O Si Si O O O O O O Si O Si O O Si Si Si O Si O O O Si Si O O O O O O O O Si O O O Si O Si O O O O O O Si O Si O Si O Si O Si O Si O O O O O O O Hf O O O O O O Hf Hf Hf O Hf O Hf O O Hf O O O O O O O O O O Hf O O Hf O O O O Hf O Hf Hf O O O O Hf O Hf O O Hf O O O Hf Hf O O Hf Hf Hf Hf O Hf Hf O O Hf Ce O O O O O Ce O Zr O Zr O Zr O Ce O O O O Zr O O Ce O", "tags": "101000111111111001111000110001010101111100111011101011100000001001110000112112112122122211111222121211211222112211112222212112211111212222212221111111111111111111111111", "positions_angstrom": [[6.07, 7.871, 11.711], [4.009, 0.845, 6.071], [3.174, 10.327, 14.168], [4.506, 9.771, 6.186], [3.148, 3.468, 6.538], [2.521, 4.906, 7.134], [2.965, 5.195, 10.066], [9.449, 2.914, 9.526], [8.226, 0.831, 20.316], [9.858, 5.767, 11.866], [9.602, 3.504, 13.513], [7.934, 9.914, 11.624], [1.442, 5.241, 10.62], [8.296, 1.38, 13.104], [5.606, 3.815, 11.777], [4.399, 2.02, 8.431], [7.486, 9.611, 6.377], [3.974, 2.259, 10.031], [5.457, 10.199, 12.691], [2.714, 1.274, 10.497], [10.446, 0.598, 11.49], [7.993, 0.663, 6.236], [10.472, 0.589, 6.62], [8.596, 8.468, 5.963], [6.369, 9.537, 11.532], [7.825, 6.569, 10.393], [9.773, 7.464, 6.519], [3.448, 8.718, 5.474], [9.188, 4.302, 8.648], [4.081, 9.426, 13.239], [3.411, 1.947, 7.133], [8.944, 7.036, 11.462], [0.634, 7.739, 5.629], [1.188, 1.655, 11.082], [2.069, 1.305, 7.791], [3.341, 9.017, 11.833], [1.478, 7.275, 12.276], [9.21, 0.087, 12.432], [0.955, 5.724, 12.115], [8.677, 2.918, 10.935], [2.666, 6.396, 6.426], [0.243, 10.16, 9.016], [9.787, 8.204, 10.684], [3.416, 3.722, 10.473], [4.753, 4.422, 16.847], [9.349, 5.873, 6.446], [5.822, 9.899, 10.068], [2.534, 7.81, 11.171], [1.726, 8.187, 9.824], [8.902, 1.745, 8.514], [5.375, 2.415, 10.902], [9.834, 4.478, 7.159], [5.728, 5.186, 10.842], [8.459, 2.978, 12.546], [0.505, 2.595, 9.922], [1.863, 9.152, 7.315], [10.144, 7.732, 8.095], [6.03, 9.548, 5.604], [9.42, 3.087, 6.354], [0.948, 4.583, 7.308], [9.185, 1.55, 6.914], [3.348, 5.159, 8.492], [6.217, 6.694, 10.496], [7.209, 9.273, 7.94], [2.166, 7.961, 6.2], [4.572, 4.003, 12.978], [0.196, 8.556, 9.396], [9.775, 9.774, 13.676], [1.078, 0.036, 7.676], [4.611, 9.432, 7.783], [5.838, 8.989, 8.738], [5.655, 7.423, 9.126], [1.469, 5.016, 13.443], [8.23, 9.415, 18.657], [1.676, 4.324, 24.473], [5.777, 0.863, 20.881], [0.468, 7.841, 20.867], [4.115, 0.814, 24.523], [7.227, 2.617, 20.352], [5.971, 6.066, 18.765], [1.711, 2.577, 22.516], [8.298, 0.863, 16.52], [1.675, 0.824, 24.47], [6.927, 7.818, 24.474], [2.928, 0.61, 20.292], [5.552, 4.318, 23.0], [0.304, 4.32, 22.998], [8.22, 6.067, 24.098], [8.294, 7.822, 20.556], [6.68, 7.518, 14.126], [0.546, 6.193, 18.855], [1.789, 6.259, 20.371], [7.103, 3.269, 15.407], [4.117, 4.316, 24.524], [5.552, 0.816, 23.001], [9.365, 0.819, 24.526], [8.11, 6.742, 15.358], [1.713, 9.568, 22.516], [8.508, 6.06, 18.658], [9.368, 4.318, 24.523], [5.408, 9.567, 19.015], [2.903, 8.116, 20.059], [9.684, 2.571, 22.708], [8.399, 2.864, 18.632], [4.072, 7.582, 17.144], [8.219, 9.566, 24.099], [9.689, 9.572, 22.71], [4.436, 2.566, 22.71], [7.061, 9.573, 20.326], [3.389, 2.927, 19.418], [6.962, 6.069, 22.514], [9.687, 6.069, 22.704], [5.774, 7.73, 20.843], [4.772, 4.296, 18.842], [8.474, 4.36, 20.617], [7.263, 6.054, 20.384], [8.218, 2.568, 24.1], [4.437, 9.565, 22.708], [6.963, 9.563, 22.517], [6.927, 4.32, 24.47], [1.677, 7.817, 24.467], [4.51, 0.977, 19.118], [1.713, 6.065, 22.511], [9.639, 7.872, 18.946], [1.504, 2.331, 12.5], [4.437, 6.066, 22.707], [0.301, 0.822, 23.0], [0.499, 2.573, 18.8], [0.48, 0.842, 20.926], [3.479, 5.742, 19.469], [1.572, 9.627, 20.418], [1.711, 2.413, 20.364], [9.369, 7.817, 24.52], [5.844, 4.315, 20.769], [0.304, 7.818, 22.995], [5.555, 7.816, 23.0], [2.968, 6.066, 24.096], [2.967, 2.568, 24.099], [4.117, 7.816, 24.524], [4.6, 7.636, 19.078], [2.968, 9.565, 24.098], [6.961, 2.567, 22.518], [6.924, 0.817, 24.47], [3.08, 1.216, 15.594], [10.0, 8.031, 14.98], [7.011, 3.681, 12.63], [7.036, 9.362, 14.806], [5.689, 5.846, 14.839], [9.626, 4.475, 16.877], [3.567, 0.711, 17.405], [3.444, 6.598, 15.507], [0.385, 9.58, 18.846], [5.126, 3.678, 14.915], [1.623, 7.342, 15.3], [9.868, 4.346, 18.972], [3.051, 3.209, 15.081], [1.014, 3.129, 14.192], [8.335, 7.487, 12.891], [7.708, 4.988, 16.572], [0.875, 4.342, 20.754], [3.552, 6.581, 10.743], [5.856, 2.493, 18.8], [1.113, 1.557, 15.416], [7.138, 0.881, 15.025], [5.208, 1.556, 15.126], [4.582, 8.089, 14.034], [9.384, 0.835, 18.368], [9.827, 8.175, 16.9]]}, "structure_after_r2SCAN": {"cell_angstrom": [10.5, 10.5, 30.0], "elements": "O O O Si O Si Si Si O O O O O O Si O Si Si O O O O O O Si O Si O O Si Si Si O Si O O O Si Si O O O O O O O O Si O O O Si O Si O O O O O O Si O Si O Si O Si O Si O Si O O O O O O O Hf O O O O O O Hf Hf Hf O Hf O Hf O O Hf O O O O O O O O O O Hf O O Hf O O O O Hf O Hf Hf O O O O Hf O Hf O O Hf O O O Hf Hf O O Hf Hf Hf Hf O Hf Hf O O Hf Ce O O O O O Ce O Zr O Zr O Zr O Ce O O O O Zr O O Ce O", "tags": "101000111111111001111000110001010101111100111011101011100000001001110000112112112122122211111222121211211222112211112222212112211111212222212221111111111111111111111111", "positions_angstrom": [[6.151, 7.892, 11.636], [4.009, 0.845, 6.071], [3.173, 10.282, 14.044], [4.506, 9.771, 6.186], [3.148, 3.468, 6.538], [2.521, 4.906, 7.134], [3.004, 5.187, 10.058], [9.468, 2.92, 9.527], [8.795, 1.147, 19.606], [9.884, 5.757, 11.78], [9.392, 3.677, 13.696], [7.983, 9.965, 11.554], [1.487, 5.175, 10.612], [8.403, 1.39, 13.063], [5.594, 3.802, 11.688], [4.399, 2.02, 8.431], [7.486, 9.611, 6.377], [3.989, 2.245, 10.032], [5.512, 10.221, 12.637], [2.704, 1.367, 10.605], [10.508, 0.609, 11.437], [7.993, 0.663, 6.236], [10.472, 0.589, 6.62], [8.596, 8.468, 5.963], [6.43, 9.554, 11.479], [7.873, 6.561, 10.272], [9.773, 7.464, 6.519], [3.448, 8.718, 5.474], [9.188, 4.302, 8.648], [4.141, 9.408, 13.142], [3.411, 1.947, 7.133], [8.978, 7.02, 11.348], [0.634, 7.739, 5.629], [1.168, 1.776, 11.162], [2.069, 1.305, 7.791], [3.388, 9.022, 11.737], [1.493, 7.264, 12.203], [9.285, 0.088, 12.365], [0.972, 5.696, 12.06], [8.755, 2.982, 10.973], [2.666, 6.396, 6.426], [0.243, 10.16, 9.016], [9.832, 8.209, 10.653], [3.532, 3.747, 10.456], [4.631, 4.648, 16.47], [9.349, 5.873, 6.446], [5.833, 9.93, 10.038], [2.569, 7.807, 11.112], [1.759, 8.152, 9.759], [8.902, 1.745, 8.514], [5.417, 2.373, 10.852], [9.834, 4.478, 7.159], [5.797, 5.188, 10.798], [8.46, 3.008, 12.571], [0.525, 2.621, 9.896], [1.863, 9.152, 7.315], [10.144, 7.732, 8.095], [6.03, 9.548, 5.604], [9.42, 3.087, 6.354], [0.948, 4.583, 7.308], [9.185, 1.55, 6.914], [3.348, 5.159, 8.492], [6.273, 6.696, 10.455], [7.209, 9.273, 7.94], [2.166, 7.961, 6.2], [4.518, 4.002, 12.853], [0.231, 8.561, 9.366], [9.846, 9.703, 13.545], [1.078, 0.036, 7.676], [4.611, 9.432, 7.783], [5.838, 8.989, 8.738], [5.655, 7.423, 9.126], [1.367, 5.111, 13.482], [8.827, 9.646, 18.121], [2.235, 4.591, 23.888], [6.364, 1.14, 20.301], [1.026, 8.122, 20.272], [4.674, 1.082, 23.938], [7.792, 2.884, 19.723], [6.515, 6.272, 18.197], [2.27, 2.844, 21.931], [8.446, 1.026, 16.192], [2.234, 1.091, 23.884], [7.486, 8.086, 23.888], [3.511, 0.889, 19.941], [6.111, 4.585, 22.414], [0.863, 4.588, 22.412], [8.78, 6.334, 23.512], [8.856, 8.032, 19.964], [6.831, 7.478, 14.074], [1.179, 6.432, 18.229], [2.346, 6.557, 19.818], [7.084, 3.139, 15.204], [4.676, 4.584, 23.938], [6.111, 1.083, 22.415], [9.924, 1.087, 23.94], [8.363, 6.654, 15.145], [2.272, 9.836, 21.93], [9.137, 6.206, 18.072], [9.927, 4.586, 23.938], [5.982, 9.856, 18.454], [3.458, 8.392, 19.458], [10.243, 2.839, 22.122], [8.881, 3.316, 17.889], [4.655, 7.826, 16.652], [8.778, 9.834, 23.514], [10.248, 9.839, 22.124], [4.994, 2.834, 22.125], [7.643, 9.85, 19.734], [3.938, 3.163, 18.985], [7.521, 6.337, 21.929], [10.246, 6.336, 22.119], [6.365, 7.999, 20.261], [5.262, 4.556, 18.38], [9.066, 4.567, 20.059], [7.839, 6.27, 19.781], [8.776, 2.836, 23.515], [4.996, 9.833, 22.122], [7.522, 9.83, 21.931], [7.486, 4.588, 23.885], [2.236, 8.085, 23.882], [5.018, 1.238, 18.677], [2.272, 6.333, 21.926], [10.182, 8.088, 18.367], [1.251, 2.52, 12.576], [4.996, 6.334, 22.122], [0.86, 1.09, 22.415], [1.002, 2.81, 18.281], [1.01, 1.069, 20.331], [4.064, 6.03, 19.035], [2.139, 9.903, 19.812], [2.234, 2.651, 19.839], [9.928, 8.084, 23.934], [6.415, 4.566, 20.214], [0.863, 8.085, 22.41], [6.114, 8.083, 22.415], [3.527, 6.333, 23.51], [3.526, 2.836, 23.513], [4.676, 8.083, 23.938], [5.187, 7.899, 18.556], [3.528, 9.832, 23.512], [7.52, 2.834, 21.932], [7.483, 1.085, 23.885], [3.076, 1.169, 15.459], [10.338, 7.815, 14.538], [6.961, 3.605, 12.587], [7.057, 9.354, 14.74], [5.851, 5.772, 14.49], [10.55, 4.441, 16.086], [3.723, 0.765, 17.232], [3.692, 6.602, 15.351], [0.968, 9.796, 18.203], [5.15, 3.666, 14.748], [1.916, 7.44, 15.106], [10.488, 4.615, 18.454], [3.01, 3.138, 14.935], [0.938, 3.304, 14.449], [8.372, 7.494, 12.754], [8.428, 4.616, 15.929], [1.412, 4.623, 20.171], [3.579, 6.562, 10.741], [6.353, 2.764, 18.208], [1.045, 1.542, 15.543], [7.107, 0.812, 14.854], [5.173, 1.543, 14.984], [4.682, 8.061, 13.862], [10.007, 1.026, 17.632], [10.159, 8.352, 16.358]]}, "run_times": ["melt and quench of 2 cells with the learned potential PET-MAD, 64 runs (168 atoms): 3,961 to 6,236 s each on 4 vCPUs (AMD EPYC, Intel Xeon).", "r²SCAN relaxation, 126 runs (168 atoms): 419 to 7,261 s each on 16 vCPUs (AMD EPYC, Intel Xeon).", "HSE06 single point, 4 runs (168 atoms): 572 to 2,660 s each on 16 vCPUs (AMD EPYC, Intel Xeon).", "r²SCAN relaxation, with no result as it passed its time limit: 21,604 s on 16 vCPUs (AMD EPYC)."]}